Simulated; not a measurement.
{"formula": "CsBaBiI6", "space_group": "P312", "property": "Bader charges", "method": {"name": "r²SCAN+rVV10, with Bader's analysis of the density", "program": "our DFT code", "known_error": "In our tests on over 100 crystals, our DFT code's and VASP's mean charges of an element differed by 0.01 e in the median, and by about 0.3 e at most, in perchlorates, where our DFT code's match a calculation with all the electrons."}, "notes": ["A Bader charge is not an oxidation state: in a salt it's usually smaller, and in an alloy it also counts how the atoms share the space.", "Our own script averages the atoms' charges, and gives any maximum of the density on a bond between two like atoms of a non-metal or metalloid to those atoms.", "The values leave out spin–orbit coupling.", "The remaining notes are on the crystal's structure and ground state.", "Without spin–orbit coupling, the gap in r²SCAN+rVV10 of a compound of Pb, Bi or Po can be far wider than the real one, as it is in PbTe and Bi₂Te₃.", "With spin–orbit coupling a gap in r²SCAN+rVV10 is usually too narrow, so it needn't be nearer the real one than the gap without."], "structure": {"cell": {"a": 8.52, "c": 7.673}, "sites": [["Cs", "1a", 0, 0, 0], ["Ba", "1d", "1/3", "2/3", 0.5], ["Bi", "1f", "2/3", "1/3", 0.5], ["I", "6l", 0.3902, 0.0304, 0.7412]], "relaxed_in": "r²SCAN+rVV10", "starting_structure": "a calculated one from the Alexandria database"}, "values": {"mean_charges_e": {"Cs": 0.84, "Ba": 1.51, "Bi": 1.24, "I": -0.6}, "mean_basin_volumes_Å3": {"Cs": 41.6, "Ba": 30.0, "Bi": 24.6, "I": 57.5}}, "ground_state": {"method": "r²SCAN+rVV10", "program": "our DFT code", "energy_above_hull_meV_per_atom": 88, "magnetic_order": "none"}, "notes_on_the_results": {"notes": ["The basins leave out 8% of the cell, where the density is under 0.001 electrons per bohr³."]}, "run_times": {"this_property": ["Our DFT code, r²SCAN+rVV10 single point with Bader charges (9 atoms, 96 k-points): 71 s on 4 vCPUs (Intel Xeon)."]}}